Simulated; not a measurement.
{"title": "Diffusion of Na through NiAl, by Ni vacancies", "series": ["Guests in NiAl, on the Ni site", "Na in intermetallic compounds, on a host atom's site"], "method": "Plane-wave PAW DFT in our DFT code, in a neutral periodic cell of the ideal crystal, of fixed size, at 0 K, with no zero-point energy or spin–orbit coupling. The learned potential PET-OMat-S 1.0 proposed starting structures, and gives none of the values. r²SCAN relaxed them with quicker settings: a 2×2×2 k-mesh, a smearing of 0.2 eV, coarser grids, larger cores for a host's late metals, and plane waves that fade out around 390 eV. r²SCAN's energies are single points at those structures, on a 6×6×6 mesh (interpolated from a coarser one) with that cutoff at 510 eV and a search for lower electronic and magnetic states, and are extrapolated from a smearing of 0.1 eV to none. PBEsol, RPBE and optB86b-vdW gave single points on the coarse mesh, with spin only where r²SCAN has moments and with those structures stretched to each one's own lattice, and take r²SCAN's correction for the mesh.", "search": "The potential found 6 forms and tried 29 paths between them. r²SCAN then made 7 relaxations, screened the saddles that could matter by single points, and made 3 climbing-image elastic bands, from bent starts. No saddle's vibrations were calculated. The search allows one vacancy, within 5.2 Å of the guest, and at most one host atom on a wrong site, so it leaves out clusters of vacancies. This is diffusion through the perfect lattice, while in a real film grain boundaries are often much faster.", "definitions": "The migration barrier is the highest saddle of the lowest path found on which the guest can travel without end, over the defect's lowest form. The pair has to travel as a whole, so the vacancy must also get round the guest, or leave it and come back. A binding energy is positive where the two attract. The activation energies are the highest saddle over the lone guest on its site, with and without the cost of making the vacancy, and hold at low temperature while few guests are paired. But where a vacancy costs less than the binding energy, most guests on these sites are paired in equilibrium, so the one with equilibrium vacancies counts from the pair, and equals the migration barrier. Clusters aren't allowed for. A guest that prefers another sort of site has to pay that difference too. A removed host atom goes to a reservoir at either of two limits. Each is where the host meets that pure element (face-centred cubic Ni; face-centred cubic Al) or, if that comes first, where the other element's vacancies cost nothing. Each method has its own limits, which are named as in r²SCAN. These are outer bounds, which ignore antisites, the host's other compounds and any that the guest would form. A relaxation volume is by how much the defect would swell a free crystal, and directions are on the conventional cell's three axes.", "known_errors": "Against measurements, the main method's activation energies with equilibrium vacancies, taken at a pure element's chemical potential or midway between the two and not at these records' narrower limits, were 51% off on average (2.25 eV, and at worst 101% too high, for Mo in MoSi₂) for 10 cases in TiC, ZrC, NbC, NiAl, MoSi₂, TiSi₂, CoSi₂ and TiN, and 9 were too high. That misses our mark for the values. The other functionals erred alike. The cell's size and the search's limits explain a part. The rest, which wasn't tested, is probably that real samples are off stoichiometry, and diffuse by clusters of defects or along boundaries. So diffusion in a real film may be many decades faster. The barrier wasn't checked apart from the other terms. In tests, a final mesh 1.6 times as dense moved 9 barriers by 0.01 eV on average (0.4% of their size, and 0.03 eV at most), and 21 vacancies' formation energies by 0.03 eV on average (1.4% of their size, and 0.13 eV at most). Cells of twice the size moved 14 barriers by 0.09 eV on average (3.0% of their size, and 0.39 eV at most), and 12 vacancies' formation energies by 0.07 eV on average (2.3% of their size, and 0.29 eV at most). VASP in our DFT code's place moved 7 barriers by 0.01 eV on average (0.3% of their size, and 0.02 eV at most), and 4 vacancies' formation energies by 0.01 eV on average (0.3% of their size, and 0.02 eV at most). The search can miss a lower path or form. Of 53 routes that a test searched again, twice as hard and with other potentials, 4 ended with a saddle or a resting form over 0.1 eV lower, and 2 with one that much higher, by up to 23% of the barrier. Binding energies are less sure in proportion. The denser mesh moved 7 of them by 0.03 eV on average (9% of their size, and 0.06 eV at most), and the larger cells moved 10 by 0.04 eV (10%, and 0.14 eV at most).", "doubts": ["Some of these results are doubtful; see the notes after them."], "host": {"name": "NiAl", "structure": "CsCl type", "space_group": "Pm-3m (221)", "r²SCAN lattice constants, Å": [2.864, 2.864, 2.864], "r²SCAN bulk modulus, GPa": 176, "supercell": "108 sites, at least 12.15 Å from their images", "formation energy, eV per atom": {"r²SCAN": -0.67, "PBEsol": -0.67, "RPBE": -0.64, "optB86b-vdW": -0.66}, "r²SCAN mean Bader charges, e": {"Ni": -1.94, "Al": 1.94}, "r²SCAN chemical potentials, in eV from the pure elements'": {"Ni-rich": {"Ni": 0.0, "Al": -1.34}, "Al-rich (where Ni vacancies cost nothing)": {"Ni": -1.06, "Al": -0.29}}}, "values": {"migration barrier, eV": {"r²SCAN": 2.88, "PBEsol": 2.73, "RPBE": 2.46, "optB86b-vdW": 2.56}, "vacancy's formation energy, eV": {"against pure Ni": {"r²SCAN": 1.06, "PBEsol": 1.12, "RPBE": 1.04, "optB86b-vdW": 1.06}, "Ni-rich": {"r²SCAN": 1.06, "PBEsol": 1.12, "RPBE": 1.04, "optB86b-vdW": 1.06}, "Al-rich (where Ni vacancies cost nothing)": {"r²SCAN": 0.0, "PBEsol": 0.0, "RPBE": 0.0, "optB86b-vdW": 0.0}}, "activation energy with equilibrium vacancies, eV": {"Ni-rich": {"r²SCAN": 3.83, "PBEsol": 3.74, "RPBE": 3.41, "optB86b-vdW": 3.52}, "Al-rich (where Ni vacancies cost nothing)": {"r²SCAN": 2.88, "PBEsol": 2.73, "RPBE": 2.46, "optB86b-vdW": 2.56}}, "binding energy of the lowest pair, eV": {"r²SCAN": 0.1, "PBEsol": 0.1, "RPBE": 0.1, "optB86b-vdW": 0.1}, "activation energy at a fixed concentration of vacancies, eV": {"r²SCAN": 2.78, "PBEsol": 2.63, "RPBE": 2.37, "optB86b-vdW": 2.46}, "r²SCAN binding energy of a pair 4.96 Å apart, eV": 0.09, "the path's highest hop that moves the guest": {"in which": "the guest moves 2.77 Å", "its top over the lowest pair, eV": {"r²SCAN": 1.2, "PBEsol": 1.17, "RPBE": 1.05, "optB86b-vdW": 1.14}}, "directions": "That barrier is for travel in all three dimensions.", "agreement": "r²SCAN, PBEsol, RPBE and optB86b-vdW put the migration barrier from 2.46 to 2.88 eV, a spread of 15% of r²SCAN's value."}, "rates": {"about": "Each is log₁₀ of a rate in s⁻¹, as ν exp(−E/kT) with that functional's energy. ν is 5.3 THz, the frequency in a sine-shaped well of the limiting hop's r²SCAN height, length and mass. That leaves out the entropy and the number of equivalent hops, which can add two or more decades, and an error of 0.1 eV is 0.75 decades at 400 °C.", "one pair's passages over the highest saddle": {"100 °C": {"r²SCAN": -26.2, "PBEsol": -24.1, "RPBE": -20.5, "optB86b-vdW": -21.9}, "400 °C": {"r²SCAN": -8.8, "PBEsol": -7.7, "RPBE": -5.7, "optB86b-vdW": -6.5}, "800 °C": {"r²SCAN": -0.8, "PBEsol": -0.1, "RPBE": 1.2, "optB86b-vdW": 0.7}}}, "the lowest form, in r²SCAN": {"form": "The guest is on a site of Ni, 0.01 Å from its centre. Empty site: Ni (4.0 Å from the guest).", "guest's nearest atoms' distances, Å": {"Al": [2.6, 2.6, 2.61, 2.61, 2.61, 2.61, 2.61, 2.61], "Ni": [2.87, 2.87, 2.88, 2.88, 2.88, 2.89]}, "guest's Bader charge, e": 0.7, "guest's Bader volume, Å³": 6.3, "guest's moment, μB": 0.0, "relaxation volume, Å³": 6.8, "atoms around the guest (x y z from it, Å)": "Al 1.55 -1.42 1.54; Al 1.55 1.42 1.54; Al 1.49 1.51 -1.52; Al -1.52 1.51 1.49; Al -1.52 -1.51 1.49; Al 1.49 -1.51 -1.52; Al -1.52 1.50 -1.51; Al -1.51 -1.50 -1.51; Ni 0.00 2.87 0.00; Ni -0.01 -2.87 0.00; Ni -0.05 0.00 2.88; Ni 2.88 0.00 -0.05; Ni -0.02 0.00 -2.88; Ni -2.89 0.00 -0.01"}, "the highest saddle, in r²SCAN": {"on a hop in which": "an atom of Ni moves 2.93 Å", "that atom's nearest atoms' distances, Å": {"Al": [2.2, 2.25, 2.26, 2.31]}, "guest's nearest atoms' distances, Å": {"Al": [2.59, 2.6, 2.6, 2.6, 2.63, 2.65, 2.67, 2.67], "Ni": [2.79, 2.88, 2.9, 2.93, 2.94, 2.97]}, "guest's moment, μB": 0.0, "relaxation volume, Å³": 14.3, "atoms around the guest (x y z from it, Å)": "Al 1.49 1.77 1.16; Al -1.56 1.53 1.39; Al -1.57 -1.53 1.39; Al 1.49 -1.71 1.29; Al 1.44 -1.51 -1.61; Al 1.44 1.52 -1.62; Al -1.55 -1.47 -1.60; Al -1.55 1.48 -1.60; Ni 2.79 0.00 -0.10; Ni -2.88 0.00 -0.06; Ni -0.10 -2.90 -0.11; Ni -0.13 2.93 -0.15; Ni 1.36 0.11 2.60; Ni -0.06 0.00 -2.97"}, "path": {"about": "Energies here are r²SCAN's with the quicker settings, over form A, which is the lowest with the final ones. These hops can be repeated without end, and each round advances the guest by 1.65 Å along [1 1 -1] on average.", "forms": {"A": {"energy, eV": 0.0, "form": "The guest is on a site of Ni, 0.01 Å from its centre. Empty site: Ni (4.0 Å from the guest)."}, "B": {"energy, eV": 0.42, "form": "The guest is on a site of Ni, 0.05 Å from its centre. Empty site: Ni (2.8 Å from the guest)."}}, "hops": [{"from": "A", "to": "B", "in which": "an atom of Ni moves 2.93 Å", "top, eV": 2.89}, {"from": "B", "to": "B", "in which": "the guest moves 2.77 Å", "top, eV": 1.2}, {"from": "B", "to": "A", "in which": "an atom of Ni moves 2.93 Å", "top, eV": 2.89}]}, "notes_on_the_results": {"doubts": ["A host atom's hop limits the path, and atoms can take wrong sites well under its top. Cycles with two host atoms on wrong sites weren't tried, so the barrier is an upper bound."]}, "run_times": ["r²SCAN relaxation of the perfect supercell, in our DFT code (108 atoms): 32 s on 16 vCPUs (AMD EPYC).", "r²SCAN single points at the full cutoff, on the fine mesh with a search for lower electronic states, and on the coarse mesh, in our DFT code, 8 runs (107 to 108 atoms): 960 to 2,165 s each on 16 vCPUs (AMD EPYC).", "single points in PBEsol, RPBE, optB86b-vdW, in our DFT code, 4 runs (107 to 108 atoms): 82 to 5,534 s each on 8 vCPUs (AMD EPYC, Intel Xeon).", "relaxations of a reference crystal or molecule in each functional, in our DFT code, 8 runs (1 to 4 atoms): 4 to 18 s each on 8 vCPUs (AMD EPYC).", "a search for forms and paths with the learned potential PET-OMat-S 1.0, which only proposes structures (107 atoms): 242 s on 8 vCPUs (Intel Xeon).", "a stretch of the search for the lowest path, which is many r²SCAN relaxations and elastic bands, in our DFT code (107 atoms): 555 s on 16 vCPUs (AMD EPYC).", "a search for single sites' forms with the learned potential PET-OMat-S 1.0, which only proposes structures, 2 runs (107 to 108 atoms): 34 to 409 s each on 4 vCPUs (AMD EPYC).", "r²SCAN relaxations of one site, in our DFT code, 2 runs (107 to 108 atoms): 25 to 40 s each on 8 vCPUs (AMD EPYC, Intel Xeon)."]}